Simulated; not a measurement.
{"material": "amorphous Hf₆₈Sr₃₂ oxide", "family": "amorphous high-κ oxides", "design": {"base": "Hf", "second": "Sr", "second_percent": 32, "third": null, "third_percent": 0, "fourth": null, "fourth_percent": 0, "nitrogen": 0}, "nominal_atomic_percent": {"Hf": 25.37, "O": 62.69, "Sr": 11.94}, "method": "One cell of this glass, which learned potentials quenched from the melt and DFT then relaxed. One cell's values scatter about the glass's. Springs kept the hot anions from pairing. So fast a quench leaves more disorder than a real glass has, and the composition may really crystallise or unmix. VASP then calculated the cells in r²SCAN+rVV10 at one k-point, without spin. A cell counts as relaxed if no force is over 0.15 eV/Å. A learned potential proposes how the ions follow a strain or a field, and directions in which it slides are pinned. That can leave one cell's modulus a fifth too high. The moduli are Voigt's averages, an upper bound. Neighbours are counted within 1.32 times the cation's usual distance to its three nearest anions, and their means are over the cations. The mean bond length averages each kind of bond's median. The formation energy is from the elements' crystals and molecules, whose runs had their own cutoff and k-meshes, with no correction. The electrons' responses are plain r²SCAN's. The spectrum is of independent electrons on a finer mesh, with the empty bands raised by HSE06's shift. Tauc's line is fitted where α is 30,000 to 200,000 per cm, and no gap is given where it ends well below the cells' lowest transitions. The index is at 633 nm, from ε∞ in a finite field, with that spectrum's dispersion.", "check_against_measurements": {"summary": "Against measurements on dense films and bulk glasses of oxides and oxynitrides, this method's mean error, and its root-mean-square error in a change, were: density 1% low and 5% (45 cases); Young's modulus 18% low and 21% (29 cases); index 1% high and 3% (34 cases); dielectric constant κ 3% low and 37% (76 cases); Tauc gap 13% low and 23% (31 cases, and 1 with no value). Over amorphous materials of all sorts, they were 1% high and 2% for 50 bond lengths, and 1% high and 13% for 53 coordination numbers. No formation energy or thermal conductivity was compared.", "properties": {"density": {"bar": "met", "least_change_taken_as_resolved": "12%"}, "Young's modulus": {"bar": "missed, with an error in a change of 21% (23% among films), against a bar of 11% and 64% for predicting no change", "least_change_taken_as_resolved": "26%"}, "refractive index": {"bar": "missed, with an error in a change of 4.1% among films, against a bar of 3.5% and 19% for predicting no change", "least_change_taken_as_resolved": "7%"}, "dielectric constant κ": {"bar": "missed, with an error in a change of 37% (45% among films), against a bar of 15% and 90% for predicting no change", "least_change_taken_as_resolved": "57%"}, "Tauc gap": {"bar": "missed, with an error in a change of 23%, against a bar of 9% and 39% for predicting no change", "least_change_taken_as_resolved": "26%"}, "mean bond length": {"bar": "missed, with an error in a change of 2.7% among films, against a bar of 2% and 22% for predicting no change", "least_change_taken_as_resolved": "4%"}, "mean coordination number": {"bar": "missed, with an error in a change of 13% (15% among films), against a bar of 10% and 69% for predicting no change", "least_change_taken_as_resolved": "17%"}}}, "atoms_in_the_cell": {"Hf": 26, "O": 64, "Sr": 12}, "density_g_per_cm3": 7.725, "youngs_modulus_gpa": 116.218, "mean_coordination": 6.421, "mean_bond_length_angstrom": 2.274, "formation_energy_ev_per_atom": -3.633, "bulk_modulus_gpa": 105.069, "shear_modulus_gpa": 44.167, "failures": [], "structure_from_the_learned_potential": {"cubic_cell_side_angstrom": 11.334, "positions_angstrom": {"Hf": [[10.952, 3.938, 6.669], [8.436, 10.178, 5.957], [5.177, 8.137, 6.25], [2.298, 2.367, 8.138], [7.625, 10.819, 10.135], [4.091, 5.669, 4.093], [10.013, 2.784, 3.04], [5.639, 4.461, 7.061], [4.164, 2.963, 1.272], [0.536, 6.045, 3.517], [3.427, 7.725, 8.928], [2.469, 5.556, 6.707], [10.546, 8.76, 3.472], [0.524, 0.491, 5.521], [10.109, 0.919, 8.391], [6.774, 7.162, 9.537], [9.842, 8.885, 8.765], [10.09, 11.27, 0.457], [5.183, 1.321, 8.283], [4.158, 9.053, 2.98], [1.614, 10.926, 9.415], [3.981, 4.837, 9.949], [9.395, 5.622, 1.105], [3.549, 10.907, 6.27], [8.162, 2.322, 5.962], [0.4, 5.945, 9.317]], "O": [[10.529, 7.075, 4.675], [3.871, 4.315, 5.745], [3.246, 0.851, 9.321], [6.62, 2.532, 7.574], [10.469, 5.539, 7.73], [11.126, 10.501, 8.69], [7.98, 6.362, 2.384], [9.339, 9.663, 10.599], [6.624, 9.13, 10.514], [2.714, 9.301, 9.973], [0.787, 11.099, 11.219], [0.918, 5.009, 5.446], [2.948, 9.784, 1.657], [0.969, 2.335, 6.537], [3.632, 1.603, 6.78], [10.748, 5.055, 10.826], [9.465, 2.741, 7.643], [8.487, 10.717, 8.248], [7.915, 6.335, 11.071], [1.501, 4.286, 8.166], [5.252, 10.969, 7.353], [9.744, 3.71, 5.123], [8.051, 11.172, 0.846], [11.186, 7.779, 9.747], [5.41, 4.124, 11.235], [9.944, 0.541, 6.31], [1.678, 11.021, 7.138], [4.267, 3.336, 8.502], [9.936, 8.918, 6.716], [10.98, 4.504, 2.477], [0.147, 1.76, 4.012], [2.932, 3.459, 10.919], [0.643, 1.613, 9.131], [10.621, 9.849, 1.768], [4.9, 4.235, 2.77], [8.252, 2.191, 3.805], [2.319, 6.189, 10.193], [1.264, 7.925, 3.264], [7.117, 4.047, 5.728], [5.129, 1.333, 1.492], [10.599, 7.089, 1.919], [0.2, 10.15, 4.5], [5.396, 7.992, 8.227], [4.588, 7.149, 2.872], [9.209, 1.127, 10.162], [6.62, 5.274, 8.597], [4.489, 9.638, 4.873], [3.38, 8.98, 7.155], [8.333, 7.63, 8.47], [7.042, 8.764, 6.048], [10.577, 1.553, 1.528], [5.716, 6.248, 5.66], [1.692, 7.031, 7.856], [7.363, 0.516, 5.577], [4.022, 5.785, 8.009], [2.435, 2.358, 2.003], [3.154, 6.967, 5.423], [6.186, 0.882, 9.973], [8.702, 3.768, 1.488], [8.769, 9.624, 4.0], [4.805, 6.772, 10.402], [2.38, 5.213, 3.275], [2.471, 0.33, 4.671], [5.759, 9.628, 2.103]], "Sr": [[4.588, 10.699, 0.067], [7.24, 4.369, 3.421], [0.72, 3.109, 0.285], [1.095, 8.496, 6.07], [6.87, 0.332, 2.991], [7.99, 8.714, 1.365], [1.413, 0.175, 2.388], [8.617, 6.702, 6.222], [2.42, 2.837, 4.368], [7.604, 3.37, 10.137], [1.135, 8.365, 0.619], [5.855, 6.135, 1.152]]}}, "structure_relaxed_by_dft": {"cubic_cell_side_angstrom": 11.302, "positions_angstrom": {"Hf": [[10.929, 3.931, 6.67], [8.404, 10.151, 5.939], [5.155, 8.112, 6.233], [2.31, 2.369, 8.119], [7.6, 10.798, 10.103], [4.09, 5.638, 4.081], [9.988, 2.779, 3.042], [5.632, 4.452, 7.037], [4.155, 2.943, 1.241], [0.538, 6.038, 3.505], [3.414, 7.704, 8.908], [2.459, 5.549, 6.682], [10.513, 8.736, 3.461], [0.524, 0.504, 5.504], [10.084, 0.913, 8.369], [6.752, 7.156, 9.52], [9.801, 8.85, 8.731], [10.05, 11.24, 0.459], [5.178, 1.315, 8.245], [4.106, 9.011, 2.979], [1.606, 10.902, 9.382], [4.001, 4.833, 9.91], [9.385, 5.604, 1.116], [3.543, 10.864, 6.261], [8.16, 2.317, 5.951], [0.398, 5.929, 9.281]], "O": [[10.491, 7.055, 4.66], [3.859, 4.296, 5.746], [3.249, 0.843, 9.285], [6.602, 2.521, 7.503], [10.435, 5.556, 7.7], [11.09, 10.462, 8.656], [7.984, 6.341, 2.414], [9.307, 9.637, 10.559], [6.599, 9.104, 10.484], [2.699, 9.281, 9.948], [0.77, 11.08, 11.181], [0.909, 5.015, 5.43], [2.923, 9.753, 1.634], [0.987, 2.341, 6.511], [3.633, 1.589, 6.756], [10.713, 5.048, 10.797], [9.451, 2.75, 7.641], [8.468, 10.685, 8.216], [7.907, 6.361, 11.064], [1.474, 4.285, 8.137], [5.249, 10.907, 7.344], [9.748, 3.675, 5.104], [8.01, 11.137, 0.846], [11.158, 7.765, 9.714], [5.403, 4.123, 11.231], [9.902, 0.572, 6.283], [1.667, 11.007, 7.127], [4.271, 3.324, 8.465], [9.912, 8.906, 6.686], [10.921, 4.504, 2.465], [0.172, 1.769, 3.993], [2.93, 3.428, 10.836], [0.643, 1.612, 9.096], [10.576, 9.805, 1.75], [4.872, 4.189, 2.779], [8.223, 2.184, 3.799], [2.319, 6.172, 10.157], [1.285, 7.929, 3.29], [7.162, 4.089, 5.732], [5.107, 1.305, 1.484], [10.608, 7.07, 1.916], [0.176, 10.138, 4.488], [5.38, 7.966, 8.202], [4.559, 7.115, 2.856], [9.182, 1.123, 10.139], [6.539, 5.241, 8.639], [4.484, 9.607, 4.861], [3.354, 8.95, 7.143], [8.3, 7.586, 8.422], [7.024, 8.728, 6.026], [10.544, 1.539, 1.54], [5.699, 6.218, 5.641], [1.681, 7.015, 7.837], [7.33, 0.519, 5.563], [4.006, 5.775, 7.985], [2.415, 2.357, 1.978], [3.162, 6.954, 5.41], [6.176, 0.908, 9.947], [8.662, 3.749, 1.461], [8.732, 9.608, 3.977], [4.789, 6.772, 10.393], [2.371, 5.192, 3.27], [2.471, 0.313, 4.655], [5.717, 9.563, 2.095]], "Sr": [[4.575, 10.631, 0.063], [7.209, 4.338, 3.411], [0.717, 3.078, 0.262], [1.079, 8.478, 6.058], [6.849, 0.31, 2.99], [7.966, 8.687, 1.374], [1.396, 0.169, 2.377], [8.578, 6.66, 6.163], [2.44, 2.817, 4.348], [7.598, 3.347, 10.176], [1.127, 8.341, 0.595], [5.845, 6.13, 1.159]]}}, "run_times": ["melt and quench on the learned potential PET-MAD-S 1.6 (with VASP's single points, to correct its pressure), 6 runs (99 to 102 atoms): 5,325 to 9,504 s each on 4 vCPUs (AMD EPYC).", "r²SCAN+rVV10 relaxation in VASP, 6 runs (99 to 102 atoms): 486 to 2,251 s each on 16 vCPUs (AMD EPYC).", "r²SCAN response to a field in VASP, 4 runs (99 to 102 atoms): 961 to 2,230 s each on 16 vCPUs (AMD EPYC, Intel Xeon).", "r²SCAN+rVV10 force constants in VASP, 4 runs (99 to 102 atoms): 626 to 901 s each on 16 vCPUs (AMD EPYC, Intel Xeon).", "r²SCAN+rVV10 elastic constants in VASP, 6 runs (99 to 102 atoms): 941 to 2,155 s each on 16 vCPUs (AMD EPYC, Intel Xeon).", "HSE06 levels in VASP, 4 runs (99 to 102 atoms): 264 to 425 s each on 16 vCPUs (AMD EPYC, Intel Xeon).", "r²SCAN optical spectrum in VASP, 4 runs (99 to 102 atoms): 766 to 1,046 s each on 16 vCPUs (AMD EPYC)."]}